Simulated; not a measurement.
{"formula": "PuCu6Al6", "space_group": "Immm", "property": "magnetic ground state among collinear orders", "method": {"name": "r²SCAN", "program": "dft", "known_error": "On compounds of Ce, Yb and the actinides in our tests, it told rightly whether a magnet has a net moment or is an antiferromagnet in 29 of 41, and gave moments to 30 of 43 that have no magnetic order."}, "notes": ["The moments are spins alone, and a site's is that within a sphere whose radius is about 0.4 of its atom's shortest bond.", "The values with spin–orbit coupling rest on a further run, with no atom moved and the spins started along c. All the others leave it out. A small change in an actinide's spin doesn't show that the coupling matters little.", "A partly filled 5f shell has several states in r²SCAN, and a calculation can end in one that is up to 0.1 eV per atom above the lowest, with another gap and another ranking of the magnetic orders. In our tests, r²SCAN's volumes for metals with moments on plutonium ran from 6% too small to 10% too large.", "The moments on plutonium are the spins alone, without the orbital moment, which opposes the spin and is usually as large or larger. The real moments on plutonium, and their order, may be quite different, and in many such metals they vanish. With five 5f electrons plutonium's real moment is about 1 μB at most, and with six it is zero, so a larger spin here doesn't mean a larger real moment.", "DFT can miss strong correlation in the 5f bands of plutonium, so the real states at the Fermi level may be quite different.", "r²SCAN can give a metal moments that are too large, or that the real one lacks, and can choose the wrong order."], "caution": "Some of these results are doubtful; see the notes after them.", "values": {"magnetic_order": "antiferromagnetic", "kind_of_order_is_decided_in_this_method": true, "net_moment_μB_per_formula_unit": 0.0, "site_moments_μB": {"Pu": [4.88, -4.88]}, "with_spin_orbit": {"sizes_of_spin_moments_μB": {"Pu": 4.62}}, "without_it_on_the_same_k_points": {"sizes_of_spin_moments_μB": {"Pu": 4.87}}, "list_of_orders": [{"order": "the ground state's order (spins opposed in none of the Pu–Pu pairs at 4.98 Å and half at 6.61 Å)", "energy_meV_per_magnetic_atom": -17.6}, {"order": "spins opposed in all of the Pu–Pu pairs at 4.98 Å and half at 6.61 Å", "energy_meV_per_magnetic_atom": -7.9}, {"order": "parallel spins", "energy_meV_per_magnetic_atom": 0}, {"order": "spins opposed in none of the Pu–Pu pairs at 4.98 Å and all at 6.61 Å", "energy_meV_per_magnetic_atom": 7.3}]}, "structure": {"cell": {"a": 4.985, "b": 8.596, "c": 8.722}, "sites": [["Pu", "2a", 0, 0, 0], ["Cu", "4h", 0, 0.2681, 0.5], ["Cu", "8k", 0.25, 0.25, 0.25], ["Al", "4g", 0, 0.3456, 0], ["Al", "4i", 0, 0, 0.3485], ["Al", "4j", 0.5, 0, 0.2034]], "relaxed_in": "r²SCAN", "starting_structure": "a calculated one from the Alexandria database"}, "ground_state": {"method": "r²SCAN", "program": "dft", "energy_above_hull_meV_per_atom": 0}, "notes_on_the_results": {"notes": ["By their coarse meshes of k-points, the list's energies can be several meV off.", "Spins are parallel out to 4.98 Å, and opposed in half of the Pu–Pu pairs at 6.61 Å and in all at 8.60 Å. The spins form alternating (011) layers, 6.1 Å apart.", "This is the lowest state found from four collinear starts. The list's distances and energies, per Pu, are from rougher runs with fewer k-points, on the structure relaxed from parallel spins. With the two compared states relaxed and with the full k-points, this state lies 18.6 meV per Pu below parallel spins."]}}